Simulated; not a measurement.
{"formula": "Ca", "space_group": "Fm-3m", "property": "relaxed structure and ground state", "method": {"name": "optB86b-vdW", "program": "VASP 6.6.1", "in_general": "The crystal is relaxed with density functional theory in VASP, a plane-wave PAW code, using optB86b-vdW, a nonlocal van der Waals functional, with spin. DFT starts from a learned potential's guess (PET-MAD or PET-OMat) where that lies near the starting structure, and from the starting structure too where the guess goes far. A few collinear magnetic orders are tried wherever a moment survives, and the relaxation keeps the starting symmetry unless such an order lowers it. All this is at 0 K, for perfectly ordered crystals, without zero-point energy, spin–orbit coupling or a Hubbard U. VASP gives the energies, forces and stresses, and our own optimiser moves the atoms and the cell, with the stress corrected for the finite cutoff."}, "structure": {"cell": {"a": 5.454}, "sites": [["Ca", "4a", 0, 0, 0]], "relaxed_in": "optB86b-vdW", "starting_structure": "a measured one from the Crystallography Open Database", "before_relaxation": {"space_group": "Fm-3m", "cell": {"a": 5.588}, "sites": [["Ca", "4a", 0, 0, 0]]}}, "values": {"volume_Å3_per_atom": 40.57, "density_g_per_cm3": 1.64, "formation_energy_eV_per_atom": 0.0, "band_gap_eV": 0.0, "magnetic_order": "none"}, "measured": ["Measured at 299 K: a = 5.588 Å (Bernstein and Smith, Acta Crystallographica, 1959; COD 9011033). The relaxed volume is 7.0% smaller."], "notes_on_the_results": {"notes": ["Relaxed Ca: space group Fm-3m, 1 atom in the primitive cell, 40.57 Å³ per atom, 1.64 g/cm³", "Neighbours: Ca has 12 Ca at 3.86 Å [cuboctahedron].", "Formation energy: 0.000 eV per atom, from fcc Ca (space group Fm-3m).", "Magnetism: no moments survive from a start with parallel spins.", "Band gap (optB86b-vdW): none, so it is a metal. The density of states at the Fermi level, averaged over about 0.1 eV, is 1.45 per eV per atom."]}, "run_times": {"this_calculation": ["VASP, optB86b-vdW single point (1 atom, 5×5×5 k-mesh, spin-polarised, light settings): 27 s on 16 vCPUs (AMD EPYC).", "The learned potential PET-OMat, finite-difference Hessian to precondition DFT's relaxation, 3 runs (1 atom): 7 to 9 s each on 4 vCPUs (AMD EPYC), summing to 24 s.", "VASP, optB86b-vdW relaxation, 3 runs (1 atom): from 23 s (6×6×6 k-mesh, 4 steps) to 39 s (14×14×14 k-mesh, 3 steps) on 16 vCPUs, summing to 99 s.", "VASP, optB86b-vdW single point with band energies (1 atom, 10×10×10 k-mesh, bands at 108 k-points): 17 s on 16 vCPUs (AMD EPYC).", "Together these used 40 vCPU-minutes."]}}